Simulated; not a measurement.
{"formula": "FeNi2AuN", "space_group": "P4/mmm", "property": "plasma frequency and Fermi velocity", "method": {"name": "r²SCAN", "program": "The DFT code and BoltzTraP2 26.3.1", "known_error": "In our tests on 28 metals, its plasma frequencies missed the measured ones by 13% in the median and were mostly too high, most of all in the magnets Fe and FeSn, at 1.7 and 2.6 times the measured."}, "notes": ["BoltzTraP2 interpolated the bands from 1105 irreducible k-points. The sums over the Fermi surface are at 300 K, without spin–orbit coupling. The plasma frequency is Drude's, unscreened. All electrons are taken to have one mean free path λ, which isn't calculated. Correlations that make electrons heavier are left out.", "These are the figures of the magnetic order that is given, and can change much with that order.", "The remaining notes are on the crystal's structure and ground state.", "r²SCAN can give a metal moments that are too large, or that the real one lacks, and can choose the wrong order."], "values": {"plasma_frequency_eV": 3.17, "rms_fermi_velocity_1e5_m_per_s": 2.79, "resistivity_times_mean_free_path_1e-16_ohm_m2": 14.8, "lowest_plasma_frequency_eV": 2.52, "highest_plasma_frequency_eV": 3.45, "resistivity_times_mean_free_path_along_best_axis_1e-16_ohm_m2": 12.6, "resistivity_times_mean_free_path_along_worst_axis_1e-16_ohm_m2": 22.4}, "structure": {"cell": {"a": 3.832, "c": 3.855}, "sites": [["Fe", "1a", 0, 0, 0], ["Ni", "2e", 0, 0.5, 0.5], ["Au", "1c", 0.5, 0.5, 0], ["N", "1b", 0, 0, 0.5]], "relaxed_in": "r²SCAN", "starting_structure": "a calculated one from the Alexandria database"}, "ground_state": {"method": "r²SCAN", "program": "dft", "energy_above_hull_meV_per_atom": 0, "magnetic_order": "antiferromagnetic"}, "notes_on_the_results": {"notes": ["The plasma frequency is 3.45 eV in the ab plane and 2.52 along c, with a root mean square of 3.17. On their own k-mesh, these sums have 0.56 states per eV and atom at the Fermi level.", "The resistivity times λ is 12.6 × 10⁻¹⁶ Ω m² in the ab plane and 22.4 along c, with a harmonic mean of 14.8."]}, "run_times": {"this_property": ["r²SCAN single point with band energies, 8 runs (10 atoms, 810 k-points, spin-polarised): from 15 s (bands at 75 k-points) to 34 s (bands at 320 k-points) on 16 vCPUs (AMD EPYC), summing to 3.3 min.", "BoltzTraP2, band interpolation and Boltzmann transport, 4 runs (10 atoms, 14 bands): from 5 s (75 irreducible k-points) to 11 s (1,105 irreducible k-points) on 4 vCPUs (AMD EPYC), summing to 27 s.", "Together these used 55 vCPU-minutes."]}}